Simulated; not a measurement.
{"material": "LaAl₀.₅Lu₀.₅O₃/PbHf₀.₇₅Ti₀.₂₅O₃ on LaAl₀.₅Lu₀.₅O₃(001)", "family": "junctions of perovskite oxides", "design": {"substrate": "LaAl0.5Lu0.5O3", "face": "001", "first": "LaAl0.5Lu0.5O3", "second": "PbHf0.75Ti0.25O3"}, "junction": "LaAl₀.₅Lu₀.₅O₃/PbHf₀.₇₅Ti₀.₂₅O₃ on LaAl₀.₅Lu₀.₅O₃(001)", "structure": "perovskite", "substrate": "LaAl₀.₅Lu₀.₅O₃", "face": "(001)", "method": {"program": "dft", "version": "0.2.0 for most permittivities and relaxations of superlattices", "settings": "PAW at 520 eV. Each layer is relaxed in r²SCAN as a strained bulk crystal. Its band edges are those of a dielectric-dependent hybrid, which is PBE0 with its share of exact exchange set once to the inverse of the layer's electronic permittivity in r²SCAN. r²SCAN adds the shifts from a finer k-mesh and from spin–orbit coupling. The potentials at the atoms of an r²SCAN superlattice line up the two layers, whose middles are held while the interfaces relax, and the barriers are the mean of its two interfaces'."}, "check_against_measurements": {"summary": "The barrier for holes was compared with five measured junctions (Schafranek et al., 2011; Treske et al., 2015; Baniecki et al., 2017; Kim et al., 2019; Hoffmann et al., 2026), which are too few for a verdict. Two of the five are photoemission values that their authors think 0.3 and 0.4 eV too small, and two more junctions were left out since laboratories disagree. Its mean error was 0.58 eV in a value, more than the measured values' mean size of 0.34 eV, and 0.43 eV in a change between two junctions, which beats predicting no change (0.73 eV) only through one of the five. Two barriers calculated as 1.1 eV were measured as 0.16 and 0.30 eV, and one calculated as −0.54 eV as 0.15 eV. HSE06, which hadn't been chosen beforehand, did better on the same five, with 0.37 eV in a value and 0.16 eV in a change. The barrier for electrons did worse than predicting no change, with a mean error of 1.2 eV on six junctions, whose values were derived from valence offsets and gaps, or from tunnelling fits that their authors call underestimates (Kim et al., 2017 and 2019; Cho et al., 2021). Alloys and the gaps are unchecked.", "properties": {"barrier for holes": {"bar": "missed, with too few cases, an error in a change of 0.43 eV, against a bar of 0.35 and 0.73 for predicting no change, and an error in a value of 0.58 eV, against a bar of 0.17", "least_change_taken_as_resolved": "0.75 eV"}}, "failed": {"barrier for electrons": "an error in a change of 0.83 eV, against a bar of 0.13 and 0.27 for predicting no change"}}, "warnings": "An alloy is one small ordered cell, the interfaces are undoped, and the atoms don't vibrate. Whether a layer could be grown, or would relax its strain, separate or take another structure, is untested. Each bulk layer keeps a centre of inversion, so a ferroelectric is calculated unpolarised. The superlattice's free planes can polarise. In five junctions with a titanate, barring their moves in the plane changed the r²SCAN line-up by up to 0.05 eV. Relaxed in the DFT code's r²SCAN, eleven alloys' lattice constants lay from 0.1% below to 0.8% above the interpolated ones, so an alloy's strains can be out by that much. Two B cations in equal amounts are in rock-salt order, whose gap may be far from a random alloy's. The layers share an AO plane at one interface and a BO₂ plane at the other, and the barriers are the mean of the two. Those planes leave no charge even where the cations' valences differ, so any electron gas is left out.", "definitions": "The barrier for electrons is the second layer's conduction edge less the first's, and that for holes is the first's valence edge less the second's. Of the four methods, the last is the result, and the only one that the check against measurements speaks of. The substrate only sets the lattice in the plane. Strain is positive under tension, against a lattice that in an alloy is interpolated linearly between calculated ones.", "barriers_from_the_first_layer_into_the_second_eV": {"r²SCAN": {"electrons": -2.094, "holes": -0.061}, "HSE06": {"electrons": -2.374, "holes": -0.518}, "dielectric-dependent hybrid": {"electrons": -2.562, "holes": -0.796}, "that hybrid with spin–orbit coupling": {"electrons": -2.857, "holes": -0.668}}, "calculated_alignment": "straddling (type I)", "layers": [{"material": "LaAl₀.₅Lu₀.₅O₃", "is_an_ordered_model_of_an_alloy": true, "strains_along_the_cell_vectors_in_the_plane_percent": [0.0, 0.0], "principal_strains_in_the_plane_percent": [0.0, 0.0], "strain_along_the_growth_percent": 0.48, "mean_bonds_A": {"Al–O": 1.932, "Lu–O": 2.178}, "warning": "The spin–orbit shift of a valence edge with Lu 4f in it is r²SCAN's, and is too large. In LaLuO₃ the DFT code gives 0.21 eV in r²SCAN, and 0.04 eV in the hybrid itself.", "mean_B_O_B_angles_degrees": {"in the plane": 153.1, "across the plane": 151.6}, "electronic_permittivity_r2scan": 4.41, "share_of_exact_exchange": 0.227, "orbitals_of_the_edges_r2scan": {"valence": {"O 2p": 0.799, "Lu 4f": 0.163, "La 5p": 0.017, "La 5d": 0.013}, "conduction": {"O 2s": 0.009, "O 2p": 0.01, "Lu 5d": 0.11, "La 5d": 0.158, "La 4f": 0.71}}, "gap_eV": {"r²SCAN": 4.754, "HSE06": 6.086, "dielectric-dependent hybrid": 6.621, "that hybrid with spin–orbit coupling": 6.499}, "structure_before_relaxing_A": {"symbols": ["O", "O", "O", "O", "O", "O", "O", "O", "O", "O", "O", "O", "Al", "Lu", "Lu", "Al", "La", "La", "La", "La"], "cell": [[5.639, 0.0, 0.0], [0.0, 5.639, 0.0], [0.0, 0.0, 7.974]], "positions": [[1.268775, 1.550725, -0.199369], [4.088275, 1.268775, 0.199369], [1.550725, 4.370225, -0.199369], [4.370225, 4.088275, 0.199369], [0.281923, 0.0, 1.9935], [2.537577, 2.8195, 1.9935], [1.268775, 1.550725, 4.186369], [4.088275, 1.268775, 3.787631], [1.550725, 4.370225, 4.186369], [4.370225, 4.088275, 3.787631], [-0.281923, 0.0, 5.9805], [3.101423, 2.8195, 5.9805], [0.0, 0.0, 0.0], [2.8195, 2.8195, 0.0], [0.0, 0.0, 3.987], [2.8195, 2.8195, 3.987], [2.8195, 0.0, 1.9935], [0.0, 2.8195, 1.9935], [2.8195, 0.0, 5.9805], [0.0, 2.8195, 5.9805]]}, "structure_after_relaxing_A": {"symbols": ["O", "O", "O", "O", "O", "O", "O", "O", "O", "O", "O", "O", "Al", "Lu", "Lu", "Al", "La", "La", "La", "La"], "cell": [[5.639, 0.0, 0.0], [0.0, 5.639, 0.0], [0.082983, 0.0, 8.012117]], "positions": [[1.183431, 1.541755, 7.634683], [4.129536, 1.122831, 0.372074], [1.592446, 4.516169, 7.640042], [4.538552, 4.097245, 0.377434], [0.51026, 0.115535, 1.875644], [2.350731, 2.935035, 2.130415], [1.351528, 1.696669, 4.378133], [3.96144, 1.277745, 3.628624], [1.760543, 4.361255, 4.383492], [4.370455, 3.942331, 3.633984], [5.211723, -0.115535, 6.136473], [3.371252, 2.703965, 5.881702], [0.0, -0.0, 0.0], [2.8195, 2.8195, -0.0], [0.041491, -0.0, 4.006058], [2.860991, 2.8195, 4.006058], [2.891941, -0.182514, 2.016633], [-0.03095, 2.636986, 1.989425], [2.830042, 0.182514, 5.995484], [0.113933, 3.002014, 6.022691]]}}, {"material": "PbHf₀.₇₅Ti₀.₂₅O₃", "is_an_ordered_model_of_an_alloy": true, "strains_along_the_cell_vectors_in_the_plane_percent": [-1.95, -1.95], "principal_strains_in_the_plane_percent": [-1.95, -1.95], "strain_along_the_growth_percent": 2.01, "mean_bonds_A": {"Hf–O": 2.072, "Ti–O": 1.977}, "mean_B_O_B_angles_degrees": {"in the plane": 160.0, "across the plane": 167.8}, "electronic_permittivity_r2scan": 6.2, "share_of_exact_exchange": 0.161, "orbitals_of_the_edges_r2scan": {"valence": {"O 2p": 0.752, "Pb 6s": 0.239}, "conduction": {"O 2p": 0.017, "Hf 5d": 0.195, "Ti 3d": 0.762, "Pb 6p": 0.023}}, "gap_eV": {"r²SCAN": 2.6, "HSE06": 3.194, "dielectric-dependent hybrid": 3.263, "that hybrid with spin–orbit coupling": 2.974}, "structure_before_relaxing_A": {"symbols": ["O", "O", "O", "O", "O", "O", "O", "O", "O", "O", "O", "O", "Hf", "Hf", "Hf", "Ti", "Pb", "Pb", "Pb", "Pb"], "cell": [[5.639, 0.0, 0.0], [0.0, 5.639, 0.0], [0.0, 0.0, 8.230551]], "positions": [[1.268775, 1.550725, -0.205742], [4.088275, 1.268775, 0.205742], [1.550725, 4.370225, -0.205742], [4.370225, 4.088275, 0.205742], [0.28198, 0.0, 2.057638], [2.53752, 2.8195, 2.057638], [1.268775, 1.550725, 4.321018], [4.088275, 1.268775, 3.909534], [1.550725, 4.370225, 4.321018], [4.370225, 4.088275, 3.909534], [-0.28198, 0.0, 6.172914], [3.10148, 2.8195, 6.172914], [0.0, 0.0, 0.0], [2.8195, 2.8195, 0.0], [0.0, 0.0, 4.115276], [2.8195, 2.8195, 4.115276], [2.8195, 0.0, 2.057638], [0.0, 2.8195, 2.057638], [2.8195, 0.0, 6.172914], [0.0, 2.8195, 6.172914]]}, "structure_after_relaxing_A": {"symbols": ["O", "O", "O", "O", "O", "O", "O", "O", "O", "O", "O", "O", "Hf", "Hf", "Hf", "Ti", "Pb", "Pb", "Pb", "Pb"], "cell": [[5.639, 0.0, 0.0], [0.0, 5.639, 0.0], [-0.046294, -0.017058, 8.297637]], "positions": [[1.020127, 1.737308, 8.302195], [3.895527, 1.077395, 0.172902], [1.697179, 4.544546, 8.124736], [4.572579, 3.884634, -0.004557], [0.143419, -0.161909, 2.077939], [2.651296, 2.970499, 2.120131], [1.55787, 1.315425, 4.138559], [4.281842, 1.563193, 3.972626], [1.310864, 4.058749, 4.325012], [4.034836, 4.306517, 4.159079], [5.449287, 0.144851, 6.219699], [2.94141, 2.651443, 6.177507], [0.0, -0.0, 0.0], [2.8195, 2.8195, -0.0], [-0.023147, -0.008529, 4.148819], [2.796353, 2.810971, 4.148819], [2.781431, -0.052044, 2.150593], [0.053373, 2.842598, 2.106919], [2.811276, 0.034986, 6.147044], [-0.099667, 2.779343, 6.190719]]}}], "superlattice": {"thicknesses_A": {"LaAl₀.₅Lu₀.₅O₃": 22.0, "PbHf₀.₇₅Ti₀.₂₅O₃": 27.0}, "atoms_held": [1, 3, 6, 8, 11, 14, 17, 20, 23, 26, 29, 31, 34, 36, 39, 42, 45, 48, 51, 53, 56, 59, 63, 66, 70, 73, 76, 79, 82, 85, 89, 92, 95, 98, 102, 105, 108, 111, 115, 118], "structure_before_relaxing_A": {"symbols": ["O", "O", "O", "O", "O", "O", "O", "O", "O", "O", "O", "O", "O", "O", "O", "O", "O", "O", "O", "O", "O", "O", "O", "O", "O", "O", "O", "O", "O", "O", "O", "O", "O", "Al", "Al", "Al", "Lu", "Lu", "Lu", "Lu", "Lu", "Al", "Al", "Al", "La", "La", "La", "La", "La", "La", "La", "La", "La", "La", "La", "O", "O", "O", "O", "O", "O", "O", "O", "O", "O", "O", "O", "O", "O", "O", "O", "O", "O", "O", "O", "O", "O", "O", "O", "O", "O", "O", "O", "O", "O", "O", "O", "O", "O", "O", "O", "O", "O", "O", "Hf", "Hf", "Hf", "Hf", "Hf", "Hf", "Hf", "Hf", "Hf", "Hf", "Ti", "Ti", "Ti", "Pb", "Pb", "Pb", "Pb", "Pb", "Pb", "Pb", "Pb", "Pb", "Pb", "Pb", "Pb", "Pb"], "cell": [[5.639, 0.0, 0.0], [0.0, 5.639, 0.0], [0.077748, -0.055438, 49.000642]], "positions": [[1.178196, 1.486316, 48.623208], [1.183431, 1.541755, 7.634683], [1.266414, 1.541755, 15.6468], [4.212519, 1.122831, 8.384191], [4.295502, 1.122831, 16.396308], [1.587211, 4.46073, 48.628567], [1.592446, 4.516169, 7.640042], [1.675429, 4.516169, 15.652159], [4.621535, 4.097245, 8.389551], [4.704518, 4.097245, 16.401668], [0.51026, 0.115535, 1.875644], [0.593243, 0.115535, 9.887761], [0.676226, 0.115535, 17.899878], [2.350731, 2.935035, 2.130415], [2.433714, 2.935035, 10.142532], [2.516697, 2.935035, 18.154649], [1.351528, 1.696669, 4.378133], [1.434511, 1.696669, 12.39025], [1.517494, 1.696669, 20.402367], [3.96144, 1.277745, 3.628624], [4.044423, 1.277745, 11.640741], [4.127406, 1.277745, 19.652858], [1.760543, 4.361255, 4.383492], [1.843526, 4.361255, 12.395609], [1.926509, 4.361255, 20.407726], [4.370455, 3.942331, 3.633984], [4.453438, 3.942331, 11.646101], [4.536421, 3.942331, 19.658218], [5.211723, 5.523465, 6.136473], [5.294706, 5.523465, 14.14859], [3.371252, 2.703965, 5.881702], [3.454235, 2.703965, 13.893819], [3.537218, 2.703965, 21.905936], [0.0, 0.0, 0.0], [0.082983, 0.0, 8.012117], [0.165966, 0.0, 16.024234], [2.902483, 2.8195, 8.012117], [2.985466, 2.8195, 16.024234], [0.041491, 0.0, 4.006058], [0.124474, 0.0, 12.018175], [0.207457, 0.0, 20.030292], [2.860991, 2.8195, 4.006058], [2.943974, 2.8195, 12.018175], [3.026957, 2.8195, 20.030292], [2.891941, 5.456486, 2.016633], [2.974924, 5.456486, 10.02875], [3.057907, 5.456486, 18.040867], [5.60805, 2.636986, 1.989425], [0.052033, 2.636986, 10.001542], [0.135016, 2.636986, 18.013659], [2.830042, 0.182514, 5.995484], [2.913025, 0.182514, 14.007601], [0.113933, 3.002014, 6.022691], [0.196916, 3.002014, 14.034808], [0.279899, 3.002014, 22.046925], [1.283051, 1.750102, 24.112289], [1.236757, 1.733044, 32.409926], [1.190463, 1.715986, 40.707563], [4.112157, 1.073131, 24.280633], [4.065863, 1.056073, 32.57827], [4.019569, 1.039015, 40.875907], [3.895527, 1.077395, 0.172902], [1.960103, 4.55734, 23.93483], [1.913809, 4.540282, 32.232467], [1.867515, 4.523224, 40.530104], [4.789209, 3.88037, 24.103174], [4.742915, 3.863312, 32.400811], [4.696621, 3.846254, 40.698448], [4.650327, 3.829196, 48.996085], [0.360049, 5.472827, 26.18567], [0.313755, 5.455769, 34.483307], [0.267461, 5.438711, 42.780944], [2.867926, 2.966235, 26.227862], [2.821632, 2.949177, 34.525499], [2.775338, 2.932119, 42.823136], [1.7745, 1.311161, 28.24629], [1.728206, 1.294103, 36.543927], [1.681912, 1.277045, 44.841564], [4.498472, 1.558929, 28.080357], [4.452178, 1.541871, 36.377994], [4.405884, 1.524813, 44.675631], [1.527494, 4.054485, 28.432743], [1.4812, 4.037427, 36.73038], [1.434906, 4.020369, 45.028017], [4.251466, 4.302253, 28.26681], [4.205172, 4.285195, 36.564447], [4.158878, 4.268137, 44.862084], [0.073211, 0.157645, 22.029793], [5.665917, 0.140587, 30.32743], [5.619623, 0.123529, 38.625067], [5.573329, 0.106471, 46.922704], [3.15804, 2.647179, 30.285238], [3.111746, 2.630121, 38.582875], [3.065452, 2.613063, 46.880512], [0.21663, -0.004264, 24.107731], [0.170336, -0.021322, 32.405368], [0.124042, -0.03838, 40.703005], [3.03613, 2.815236, 24.107731], [2.989836, 2.798178, 32.405368], [2.943542, 2.78112, 40.703005], [2.8195, 2.8195, -0.0], [0.193483, -0.012793, 28.25655], [0.147189, -0.029851, 36.554187], [0.100895, -0.046909, 44.851824], [3.012983, 2.806707, 28.25655], [2.966689, 2.789649, 36.554187], [2.920395, 2.772591, 44.851824], [2.998061, 5.582692, 26.258324], [2.951767, 5.565634, 34.555961], [2.905473, 5.548576, 42.853598], [0.270003, 2.838334, 26.21465], [0.223709, 2.821276, 34.512287], [0.177415, 2.804218, 42.809924], [3.0742, 0.04778, 21.957138], [3.027906, 0.030722, 30.254775], [2.981612, 0.013664, 38.552412], [2.935318, -0.003394, 46.850049], [0.116963, 2.775079, 30.29845], [0.070669, 2.758021, 38.596087], [5.663375, 2.740963, 46.893724]]}, "structure_after_relaxing_A": {"symbols": ["O", "O", "O", "O", "O", "O", "O", "O", "O", "O", "O", "O", "O", "O", "O", "O", "O", "O", "O", "O", "O", "O", "O", "O", "O", "O", "O", "O", "O", "O", "O", "O", "O", "Al", "Al", "Al", "Lu", "Lu", "Lu", "Lu", "Lu", "Al", "Al", "Al", "La", "La", "La", "La", "La", "La", "La", "La", "La", "La", "La", "O", "O", "O", "O", "O", "O", "O", "O", "O", "O", "O", "O", "O", "O", "O", "O", "O", "O", "O", "O", "O", "O", "O", "O", "O", "O", "O", "O", "O", "O", "O", "O", "O", "O", "O", "O", "O", "O", "O", "Hf", "Hf", "Hf", "Hf", "Hf", "Hf", "Hf", "Hf", "Hf", "Hf", "Ti", "Ti", "Ti", "Pb", "Pb", "Pb", "Pb", "Pb", "Pb", "Pb", "Pb", "Pb", "Pb", "Pb", "Pb", "Pb"], "cell": [[5.639, 0.0, 0.0], [0.0, 5.639, 0.0], [0.077748, -0.055438, 49.000642]], "positions": [[1.521125, 1.215359, 48.874473], [1.183431, 1.541755, 7.634683], [1.256095, 1.547754, 15.641634], [4.212519, 1.122831, 8.384191], [4.280444, 1.116783, 16.388277], [1.403484, 4.106092, 48.806988], [1.592446, 4.516169, 7.640042], [1.674413, 4.522882, 15.649975], [4.621535, 4.097245, 8.389551], [4.700014, 4.09819, 16.395931], [0.424926, -0.058787, 1.865379], [0.593243, 0.115535, 9.887761], [0.657133, 0.116816, 17.88092], [2.464659, 2.903688, 2.022599], [2.433714, 2.935035, 10.142532], [2.521126, 2.925799, 18.124407], [1.319103, 1.745554, 4.280362], [1.434511, 1.696669, 12.39025], [1.45164, 1.732137, 20.325533], [3.913216, 1.233183, 3.617287], [4.044423, 1.277745, 11.640741], [4.113121, 1.314354, 19.659467], [1.802748, 4.38906, 4.293841], [1.843526, 4.361255, 12.395609], [1.853631, 4.308295, 20.310417], [4.423704, 3.890072, 3.631381], [4.453438, 3.942331, 11.646101], [4.501532, 3.93904, 19.691788], [5.218455, 5.518627, 6.118431], [5.294706, 5.523465, 14.14859], [3.353905, 2.695779, 5.862687], [3.454235, 2.703965, 13.893819], [3.441366, 2.765295, 22.024245], [0.057893, -0.036637, -0.017743], [0.082983, -0.0, 8.012117], [0.156044, 0.004077, 16.016223], [2.902483, 2.8195, 8.012117], [2.983591, 2.820522, 16.014886], [0.024723, 0.019519, 3.973597], [0.124474, 0.0, 12.018175], [0.18856, 0.006674, 19.997492], [2.890299, 2.819506, 3.966682], [2.943974, 2.8195, 12.018175], [2.980256, 2.813427, 20.003974], [2.85213, 5.515566, 1.932829], [2.974924, 5.456486, 10.02875], [3.036812, 5.462078, 18.035755], [5.672261, 2.775095, 1.911616], [0.052033, 2.636986, 10.001542], [0.133057, 2.652324, 18.014034], [2.828084, 0.182713, 5.967266], [2.913025, 0.182514, 14.007601], [0.114998, 3.009403, 5.995826], [0.196916, 3.002014, 14.034808], [0.234995, 2.988618, 21.974705], [1.301625, 1.691646, 23.827239], [1.236757, 1.733044, 32.409926], [1.184137, 1.723746, 40.707301], [4.11929, 1.086321, 24.405413], [4.065863, 1.056073, 32.57827], [4.014003, 1.040293, 40.88183], [4.337271, 1.33925, 0.315809], [1.816361, 4.413643, 23.805623], [1.913809, 4.540282, 32.232467], [1.857536, 4.520077, 40.555249], [4.768951, 3.858386, 24.280821], [4.742915, 3.863312, 32.400811], [4.685906, 3.858376, 40.733362], [4.35959, 4.195059, 49.282311], [0.43472, 5.463595, 26.208272], [0.313755, 5.455769, 34.483307], [0.273313, 5.460018, 42.841466], [2.779216, 2.779542, 26.244903], [2.821632, 2.949177, 34.525499], [2.733484, 2.895162, 42.853877], [1.70294, 1.349231, 28.353165], [1.728206, 1.294103, 36.543927], [1.699854, 1.242311, 44.985627], [4.378442, 1.376267, 28.050609], [4.452178, 1.541871, 36.377994], [4.412958, 1.543455, 44.736961], [1.630119, 4.102471, 28.46201], [1.4812, 4.037427, 36.73038], [1.355619, 3.964847, 45.087409], [4.407017, 4.108261, 28.175506], [4.205172, 4.285195, 36.564447], [4.081857, 4.330618, 44.827314], [-0.169606, -0.137938, 22.12571], [5.623843, 0.053628, 30.334364], [5.619623, 0.123529, 38.625067], [5.482963, -0.127756, 47.046704], [3.217015, 2.621767, 30.300909], [3.111746, 2.630121, 38.582875], [3.104323, 2.75541, 46.873329], [0.187848, 0.012415, 24.139002], [0.170336, -0.021322, 32.405368], [0.124079, -0.029547, 40.739127], [3.044369, 2.820341, 24.07755], [2.989836, 2.798178, 32.405368], [2.94399, 2.780811, 40.711469], [2.850062, 2.74404, -0.0708], [0.209818, -0.011653, 28.270969], [0.147189, -0.029851, 36.554187], [0.102463, -0.03343, 44.969155], [2.981492, 2.826286, 28.221939], [2.966689, 2.789649, 36.554187], [2.971526, 2.756224, 44.879666], [3.045147, 5.762612, 26.336298], [2.951767, 5.565634, 34.555961], [2.907816, 5.558793, 42.882155], [0.194666, 2.904501, 26.251448], [0.223709, 2.821276, 34.512287], [0.212885, 2.83679, 42.841284], [2.981312, 0.100378, 21.91555], [3.042348, 0.100351, 30.280586], [2.981612, 0.013664, 38.552412], [2.96961, -0.121749, 46.914022], [0.08507, 2.830592, 30.316232], [0.070669, 2.758021, 38.596087], [5.863195, 2.879843, 46.972745]]}}, "run_times": ["r²SCAN relaxation of a strained layer in the DFT code, 4 runs (20 atoms): 45 to 197 s each on 16 vCPUs (AMD EPYC, Intel Xeon).", "r²SCAN bands and permittivity of a strained layer in the DFT code, 2 runs (20 atoms): 160 to 378 s each on 16 vCPUs (AMD EPYC, Intel Xeon).", "r²SCAN, HSE06, dielectric-dependent hybrid and spin–orbit levels of a strained layer in the DFT code, 2 runs (20 atoms): 177 to 227 s each on 16 vCPUs (AMD EPYC, Intel Xeon).", "r²SCAN relaxation of the superlattice (120 atoms): 309 s on 16 vCPUs (AMD EPYC)."]}